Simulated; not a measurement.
{"formula": "LaPdGa", "space_group": "P-62m", "property": "electric field gradients and quadrupole couplings", "method": {"name": "r²SCAN", "program": "our DFT code", "known_error": "In our tests on 74 crystals, 83 quadrupole couplings of various elements lay typically 10% from the measured ones, and within 25% four times in five, though small ones can be far off."}, "notes": ["The gradients are for atoms at rest. Vzz is the tensor's principal value of largest size. A coupling is the size of eQVzz/h, for the isotope's tabulated quadrupole moment Q (Stone, IAEA, INDC(NDS)-0833, 2021). A site's number counts its element's sites in the structure's order."], "caution": "Some of these results are doubtful; see the notes after them.", "structure": {"cell": {"a": 7.294, "c": 4.237}, "sites": [["La", "3f", 0.4188, 0, 0], ["Pd", "1a", 0, 0, 0], ["Pd", "2d", "1/3", "2/3", 0.5], ["Ga", "3g", 0.7729, 0, 0.5]], "relaxed_in": "r²SCAN", "starting_structure": "a calculated one from the Alexandria database"}, "values": {"sites": {"La": {"Vzz_1e21_V_per_m2": 12.0, "asymmetry": 0.51, "isotope": "139La", "quadrupole_coupling_size_MHz": 59.8, "highest_NQR_line_MHz": 12.5}, "Pd1": {"Vzz_1e21_V_per_m2": -6.78, "asymmetry": 0.0, "isotope": "105Pd", "quadrupole_coupling_size_MHz": 108, "highest_NQR_line_MHz": 32.5}, "Pd2": {"Vzz_1e21_V_per_m2": 14.9, "asymmetry": 0.0, "isotope": "105Pd", "quadrupole_coupling_size_MHz": 238, "highest_NQR_line_MHz": 71.3}, "Ga": {"Vzz_1e21_V_per_m2": -4.06, "asymmetry": 0.07, "Vzz_axis": "along c", "isotope": "69Ga", "quadrupole_coupling_size_MHz": 16.8, "highest_NQR_line_MHz": 8.39}}}, "ground_state": {"method": "r²SCAN", "program": "our DFT code", "energy_above_hull_meV_per_atom": 16, "magnetic_order": "none"}, "notes_on_the_results": {"notes": ["By Löwdin's projections, Ga's p orbital along the axis of Vzz holds 0.81 electrons, and the two across it 0.73 each on average. These counts move charge from anions to cations, so they compare only between sites with like neighbours, and to about 0.03 electron. In our tests an imbalance of under 0.2 electron followed the gradient poorly.", "The gradient at Pd1 and Pd2 is what is left of large parts that cancel. In our repeats of gradients over 0.3 × 10²¹ V/m² that passed our other checks, our DFT code's and VASP's sizes differed by over a quarter at 3 of 36 sites of Pd and 12 of 55 of Pt.", "At La, Pd1 and Pd2, a coarser mesh of k-points may change the gradient by up to a quarter, or by 0.04 × 10²¹ V/m² where it is small.", "The remaining notes are on the crystal's structure and ground state.", "The crystal lies 16 meV per atom above another structure of this formula, one built by analogy with a form of PrPdGa, in space group Pnma."]}, "run_times": {"this_property": ["Our DFT code, r²SCAN single point with electric field gradients (9 atoms, 2,299 k-points): 34 s on 16 vCPUs (Intel Xeon).", "Our DFT code, r²SCAN single point with electric field gradients (9 atoms, 1,215 k-points): 35 s on 4 vCPUs (AMD EPYC).", "Our DFT code, r²SCAN single point (9 atoms, 588 k-points): 54 s on 4 vCPUs (Intel Xeon).", "Together these used 15 vCPU-minutes."]}}